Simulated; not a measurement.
{"formula": "Zr2Al3", "space_group": "Fdd2", "property": "surface energy and work function", "of": {"face": "(1 1 1)", "terminations": ["Zr, with Al at 0.32 Å beneath it as cut", "Al, with Al at 0.09 Å and Zr at 0.26 Å beneath it as cut"]}, "method": {"name": "r²SCAN on a slab", "program": "dft", "known_error": "In our r²SCAN tests, work functions were 0.2 eV too low on average and up to 0.7 (37 faces of 16 crystals), and five elements' mean surface energies within 21% of measurement; compounds' are untested."}, "notes": ["The surface stress is rough: in our test on one face of a metal, it went from 0.8 to 1.9 N/m with the mesh and the thickness.", "The slab's two sides differ, so its energy and stress are their means, and any pair of numbers is in the order of the terminations.", "The slab is bare and stoichiometric. A learned potential (PET-OMat) chose its cut and starting positions, from which r²SCAN relaxed it, with its middle held. A reconstruction may have been missed, and no other thickness was tried."], "structure": {"cell": {"a": 9.59, "b": 13.942, "c": 5.569}, "sites": [["Zr", "16b", 0.0688, 0.1973, 0], ["Al", "8a", 0, 0, 0.1404], ["Al", "16b", 0.069, 0.1156, 0.5076]], "relaxed_in": "r²SCAN", "starting_structure": "a calculated one from the Materials Project", "slab": {"atoms": 30, "thickness_A": 13.7, "surface_cell": {"a": 5.54, "b": 7.51, "gamma": 100.7}}}, "values": {"mean_surface_energy_J_per_m2": 1.94, "work_function_eV": [3.71, 4.34], "mean_tensile_surface_stress_averaged_over_directions_N_per_m": 1.7, "outer_atoms_move_out_from_slab_middle_A": [{"Zr": -0.13}, {"Al": 0.02}]}, "ground_state": {"method": "r²SCAN", "program": "dft", "energy_above_hull_meV_per_atom": 8, "magnetic_order": "none"}, "notes_on_the_results": {"notes": ["The cut breaks 26.9 Zr–Al (2.88 to 3.20 Å), 7.3 Zr–Zr (3.41 to 3.43 Å) and 4.9 Al–Al (2.69 to 2.78 Å) bonds per nm², for the two new faces together.", "Another cut of this face gives 1.95 J/m², as the mean of its two sides."]}, "run_times": {"this_property": ["The learned potential PET-OMat, first guess at the structure, which DFT may not use (10 atoms): 11 s on 4 vCPUs (AMD EPYC).", "The learned potential PET-OMat, screening and relaxations of candidate slabs, 4 runs (at most 112 atoms): from 29 s (1 face) to 3.4 min (12 faces) on 16 vCPUs (Intel Xeon), summing to 5.2 min.", "r²SCAN relaxation in a fixed cell (30 atoms, 35 k-points, cell with vacuum, 5 steps): 95 s on 4 vCPUs (AMD EPYC 9R45).", "r²SCAN relaxation in a fixed cell, 2 runs (cell with vacuum): 44 s (20 atoms, 49 k-points, 5 steps) and 64 s (30 atoms, 35 k-points, 6 steps) on 16 vCPUs (Intel Xeon).", "r²SCAN relaxation in a fixed cell, 2 runs (cell with vacuum): 5 s (30 atoms, 35 k-points, 5 steps) and 5 s (40 atoms, 28 k-points, 6 steps) on one H100 GPU.", "r²SCAN single point, 7 runs: from 2.0 min (10 atoms, 1,200 k-points) to 4.4 min (30 atoms, 80 k-points, cell with vacuum) on 4 vCPUs (Intel Xeon), summing to 23 min.", "r²SCAN single point, 2 runs: 27 s (10 atoms, 10×10×10 k-mesh) and 59 s (20 atoms, 100 k-points, cell with vacuum) on 16 vCPUs (Intel Xeon).", "Together these used 3.9 vCPU-hours and 10 s of an H100.", "These runs were for 5 cuts of its faces together."]}}